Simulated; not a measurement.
{"formula": "Y3RhSn3Ge2", "space_group": "P-62m", "property": "orbital make-up of the electronic states", "method": {"name": "r²SCAN, with Löwdin's projections of the states", "program": "our DFT code", "known_error": "In our tests on 61 crystals, our DFT code and VASP agreed within 0.05 eV on a centre and 1 point on a share nine times in ten, but another choice of orbitals often changes a share by 10 to 60% of itself, and typically moves a centre by 0.1 eV, or by 0.3 for an early metal's d and 0.7 for a metal's p."}, "notes": ["Our DFT code projects the states on free atoms' orbitals, made orthogonal by Löwdin's method, and our own script averages over energy, so counts and shares are approximate.", "A shell's centre is the mean energy of the middle 80% of its filled states, over all its element's atoms, and its marks are the means around their 10% and 90% points. Its count includes its share of the bonds, so a formally empty shell has one too.", "Energies are from the Fermi level, and states are counted down to −12 eV, or −17 for Y 4d, Sn 5s, Sn 5p, Ge 4s and Ge 4p. A shell may have gaps between its marks, so its centre is a mean and needn't be a level. Weight in a distant band can pull a mark far out, and the centre too.", "Densities of states are of both spins, and are converged to about 5%, except beside narrow peaks and in dips. Those at the Fermi level are averaged over about 0.1 eV, so beside a steep edge they take in its tail.", "The rest of the states lies in shells that aren't named, such as most elements' outer s, or in no orbital, as between the atoms. Most metals' empty p shells aren't projected on, so their neighbours' counts and shares take in part of that weight.", "The d shell of Y is wide enough to take in part of the neighbours' states, so its weight in the filled states and at the Fermi level can be too high.", "These states are calculated without spin–orbit coupling, which would split Sn 5p."], "structure": {"cell": {"a": 7.472, "c": 4.205}, "sites": [["Y", "3f", 0.4059, 0, 0], ["Rh", "1a", 0, 0, 0], ["Sn", "3g", 0.7578, 0, 0.5], ["Ge", "2d", "1/3", "2/3", 0.5]], "relaxed_in": "r²SCAN", "starting_structure": "a calculated one from the Alexandria database"}, "values": {"filled_shells": {"Y 4d": {"electrons_per_atom": 2.1, "centre_eV": -2.75, "lower_mark_eV": -8.0, "upper_mark_eV": -0.3}, "Rh 4d": {"electrons_per_atom": 8.5, "centre_eV": -2.9, "lower_mark_eV": -4.5, "upper_mark_eV": -1.4}, "Sn 5s": {"electrons_per_atom": 1.4, "centre_eV": -7.85, "lower_mark_eV": -10.5, "upper_mark_eV": -2.1}, "Sn 5p": {"electrons_per_atom": 2.6, "centre_eV": -3.67, "lower_mark_eV": -8.0, "upper_mark_eV": -1.0}, "Ge 4s": {"electrons_per_atom": 1.4, "centre_eV": -8.79, "lower_mark_eV": -10.6, "upper_mark_eV": -3.5}, "Ge 4p": {"electrons_per_atom": 3.0, "centre_eV": -3.1, "lower_mark_eV": -6.5, "upper_mark_eV": -1.3}}, "states_at_the_fermi_level_per_eV_per_atom": 0.66, "mean_states_per_eV_per_atom_in_ranges_from_the_fermi_level": {"−1.5 to 0 eV": 0.36, "−0.3 to 0 eV": 0.57, "0 to 0.3 eV": 0.6, "0 to 1.5 eV": 0.59}, "shares_at_the_fermi_level_percent": {"Y 4d": 40, "Sn 5p": 16, "Rh 4d": 15, "Ge 4p": 14, "Sn 5s": 7, "Ge 4s": 3, "the rest": 6}, "states_at_the_fermi_level_per_eV_per_atom_of_its_element": {"Y 4d": 0.79, "Rh 4d": 0.88, "Sn 5s": 0.14, "Sn 5p": 0.31, "Ge 4s": 0.076, "Ge 4p": 0.4}}, "ground_state": {"method": "r²SCAN", "program": "our DFT code", "energy_above_hull_meV_per_atom": 78, "magnetic_order": "none"}, "notes_on_the_results": {"notes": ["Within 1.5 eV of the Fermi level the density of states, per eV and atom and averaged over about 0.1 eV, is highest (0.99) at +1.00 eV. It stays above half of that from +0.68 to +1.28 eV. Within 1.5 eV of the Fermi level it is lowest (0.13) at −1.15 eV."]}, "run_times": {"this_property": ["Our DFT code, r²SCAN single point with density of states (9 atoms, 324 k-points, 1,600-point k-mesh for the density of states): 23 s on 16 vCPUs (AMD EPYC)."]}}